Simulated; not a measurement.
{"formula": "LiAcBiH", "space_group": "P3m1", "property": "band gap", "method": {"name": "HSE06, without phonons or spin–orbit coupling, but for the values that name the coupling", "program": "dft", "known_error": "In our tests on 56 compounds of Tl, Pb or Bi, HSE06 without spin–orbit coupling missed the measured gap by 0.5 eV on average, and was usually too wide."}, "notes": ["The change that spin–orbit coupling makes to the gap is from HSE06 made self-consistent with it.", "In our tests on 16 gaps under 4 eV, HSE06 with the coupling was 0.2 eV narrower than measured on average, and it can be 1 eV narrower in an ionic crystal."], "structure": {"cell": {"a": 4.652, "c": 4.719}, "sites": [["Li", "1a", 0, 0, 0], ["Ac", "1b", "1/3", "2/3", 0.4505], ["Bi", "1c", "2/3", "1/3", 0.9377], ["H", "1a", 0, 0, 0.4142]], "relaxed_in": "r²SCAN", "starting_structure": "a calculated one from the Alexandria database"}, "values": {"band_gap_eV": 1.75, "gap_type": "direct", "valence_top_at": "Γ", "conduction_bottom_at": "Γ", "least_direct_gap_eV": 1.75, "band_gap_with_spin_orbit_eV": 1.21, "gap_type_with_spin_orbit": "indirect", "least_direct_gap_with_spin_orbit_eV": 1.42}, "ground_state": {"method": "r²SCAN", "program": "dft", "energy_above_hull_meV_per_atom": 0, "band_gap_eV": 1.6, "band_gap_with_spin_orbit_eV": 1.18, "magnetic_order": "none"}, "run_times": {"this_property": ["HSE06 single point with band energies, 2 runs (4 atoms): 11 s (48 k-points, bands at 1 k-point) and 20 s (5×5×5 k-mesh, bands at 3 k-points) on 16 vCPUs (Intel Xeon).", "HSE06+SOC single point with band energies (4 atoms, 48 k-points, bands at 1 k-point): 2.5 min on 16 vCPUs (Intel Xeon).", "Together these used 49 vCPU-minutes."]}}